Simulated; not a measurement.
{"formula": "AcFeHfO5", "space_group": "C2/c", "property": "Bader charges", "method": {"name": "r²SCAN+U (U = 2.5 eV on Fe), with Bader's analysis of the density", "program": "our DFT code", "known_error": "In our tests on over 100 crystals, our DFT code's and VASP's mean charges of an element differed by 0.01 e in the median, and by about 0.3 e at most, in perchlorates, where our DFT code's match a calculation with all the electrons."}, "notes": ["A Bader charge is not an oxidation state: in a salt it's usually smaller, and in an alloy it also counts how the atoms share the space.", "Our own script averages the atoms' charges, and gives any maximum of the density on a bond between two like atoms of a non-metal or metalloid to those atoms.", "The values leave out spin–orbit coupling.", "The remaining notes are on the crystal's structure and ground state.", "In our tests on oxides, the gap in r²SCAN with a U missed measured ones by 0.5 eV on average, and was about as often too wide as too narrow.", "r²SCAN+U can choose the wrong magnetic order, or give one to a crystal that really has none."], "values": {"mean_charges_e": {"Fe": 1.8, "Ac": 2.34, "Hf": 2.72, "O": -1.37}, "mean_basin_volumes_Å3": {"Fe": 9.8, "Ac": 22.0, "Hf": 9.9, "O": 15.1}}, "structure": {"cell": {"a": 6.981, "b": 9.565, "c": 7.558, "beta": 112.05}, "sites": [["Fe", "4e", 0, 0.3169, 0.25], ["Ac", "4e", 0, 0.6687, 0.25], ["Hf", "4a", 0, 0, 0], ["O", "4e", 0, 0.9251, 0.25], ["O", "8f", 0.1043, 0.2035, 0.1019], ["O", "8f", 0.1873, 0.4423, 0.4199]], "relaxed_in": "r²SCAN+U (U = 2.5 eV on Fe)", "starting_structure": "a calculated one from the Alexandria database"}, "ground_state": {"method": "r²SCAN+U", "program": "our DFT code", "energy_above_hull_meV_per_atom": 55, "magnetic_order": "antiferromagnetic"}, "run_times": {"this_property": ["Our DFT code, r²SCAN+U single point with Bader charges (32 atoms, 90 k-points, spin-polarised): 95 s on 16 vCPUs (Intel Xeon)."]}}